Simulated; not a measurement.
{"formula": "Tl5AuCl4", "space_group": "I4/m", "property": "Bader charges", "method": {"name": "r²SCAN+rVV10, with Bader's analysis of the density", "program": "our DFT code", "known_error": "In our tests on over 100 crystals, our DFT code's and VASP's mean charges of an element differed by 0.01 e in the median, and by about 0.3 e at most, in perchlorates, where our DFT code's match a calculation with all the electrons."}, "notes": ["Sites are numbered by element in the order of the structure's list, and are given only where an element's atoms differ by 0.05 e or more.", "A Bader charge is not an oxidation state: in a salt it's usually smaller, and in an alloy it also counts how the atoms share the space.", "Our own script averages the atoms' charges, and gives any maximum of the density on a bond between two like atoms of a non-metal or metalloid to those atoms.", "The values leave out spin–orbit coupling.", "The remaining notes are on the crystal's structure and ground state.", "With spin–orbit coupling a gap in r²SCAN+rVV10 is usually too narrow, so it needn't be nearer the real one than the gap without."], "caution": "The crystal's structure or ground state is in some doubt; see the notes after the results.", "structure": {"cell": {"a": 9.896, "c": 6.191}, "sites": [["Tl", "2a", 0, 0, 0], ["Tl", "8h", 0.2141, 0.4045, 0], ["Au", "2b", 0, 0, 0.5], ["Cl", "8h", 0.0957, 0.6977, 0]], "relaxed_in": "r²SCAN+rVV10", "starting_structure": "a calculated one from the Alexandria database"}, "values": {"mean_charges_e": {"Tl": 0.68, "Au": -0.53, "Cl": -0.71}, "charges_of_unlike_sites_e": {"Tl1": 0.64, "Tl2": 0.69}, "mean_basin_volumes_Å3": {"Tl": 29.8, "Au": 31.8, "Cl": 30.6}}, "ground_state": {"method": "r²SCAN+rVV10", "program": "our DFT code", "energy_above_hull_meV_per_atom": 76, "magnetic_order": "none"}, "notes_on_the_results": {"notes": ["The remaining notes are on the crystal's structure and ground state.", "In our tests on compounds of Rh, Ir, Pd, Pt or Au with oxygen or a halogen, so narrow a gap in r²SCAN+rVV10 was typically 45 to 65% narrower than HSE06's, which may itself be too wide."]}, "run_times": {"this_property": ["Our DFT code, r²SCAN+rVV10 single point with Bader charges (10 atoms, 160 k-points): 28 s on 4 vCPUs (Intel Xeon)."]}}